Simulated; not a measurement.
{"material": "amorphous SiO₂/largely crystalline HfO₂ with an oxide layer of 75% V and 25% Zr", "family": "dipole layers between amorphous silica and largely crystalline hafnia", "design": {"dopant": "Zr", "codopant": "V", "share": 75}, "added_cations_1e14_per_cm2": {"V": 5.44, "Zr": 1.81}, "method": "Learned potentials made this structure. NEP89 quenched the two films, and PET-MAD relaxed them, and then, with every mass set to 25 u, melted the middle of the stack at 5000 K, held it at 3200 K for 4.5 ps, cooled it to 1400 K in 9 ps and then to 100 K, and relaxed it. r²SCAN at 500 eV (PAW, Γ point, dipole correction) then relaxed it for up to 12 steps, towards 0.12 eV/Å. Atoms tagged 0 stayed where the potentials put them, and those tagged 2 moved as one body. The undoped stacks' and crystalline oxides' values were calculated beforehand in the DFT code, with the same PAW files. A threshold shift is the vacuum step of a blank, which is the same stack with a layer of HfO₂, less this stack's.", "check_against_measurements": "This method missed its check: for six elements, differences between mean shifts were 0.32 V off, where 0.25 was allowed and predicting no change gives 0.44. That supports a large change's direction, and not its size. The other quantities are unchecked. No measured shift was compared for V. No measured shift was compared for Zr.", "limits": "There is no silicon channel, gate metal or fixed charge, and the layer was put at the interface by hand. The potentials have no explicit long-range electrostatics. PET-MAD's energies favour large dipoles more than r²SCAN's do, so it probably exaggerates differences between layers. The slab's free faces can set its gap. The melt's height is fixed by an assumed volume for each oxide, which the added thickness mostly repeats.", "note": "This is one small glass. Its step scatters from glass to glass by 0.6 to 1.2 V, depending on the layer, so only the mean of many is a prediction. A state's shares are as the DFT code divides it among the atoms, and another division would give other shares.", "zero_of_the_shifts": "The blank only adds HfO₂ to HfO₂, which should shift nothing, yet its vacuum step lies 0.26 ± 0.05 V from that of the stack with no layer, for an unknown cause. So the zero of these shifts is unsure by about that much, and those from the blank were mostly more negative than the measured ones. This layer's mean shift is negative from the blank and positive from the stack with no layer, so the calculation doesn't show which way it moves a threshold.", "threshold_shift_of_all_cells_V": {"mean": -0.141, "standard_error": 0.065, "cells": 125, "mean_from_the_stack_with_no_layer": 0.126}, "r2SCAN": {"vacuum_step_hafnia_less_silica_eV": -1.33, "slab_gap_eV": 2.507, "highest_filled_state_shares": {"O": 0.95, "Si": 0.0, "Hf": 0.05, "V": 0.0, "Zr": 0.0}, "lowest_empty_state_shares": {"O": 0.27, "Si": 0.01, "Hf": 0.02, "V": 0.69, "Zr": 0.0}, "threshold_shift_V": -0.31, "largest_force_left_eV_per_angstrom": 0.068, "dopants": {"V": {"effective_coordination_number": 3.96, "oxygen_bond_angstrom": 1.717, "share_of_its_oxygens_on_Si": 0.29, "share_of_its_oxygens_on_Hf": 0.58}, "Zr": {"effective_coordination_number": 5.69, "oxygen_bond_angstrom": 2.088, "share_of_its_oxygens_on_Si": 0.0, "share_of_its_oxygens_on_Hf": 1.0}}, "Si_O_Si_bridges": 43, "oxygens_on_one_Si": 10, "O_O_bonds": 0}, "HSE06_on_that_structure": {"vacuum_step_hafnia_less_silica_eV": -1.455, "slab_gap_eV": 3.689}, "structure_from_the_learned_potentials": {"cell_angstrom": [10.5, 10.5, 30.0], "elements": "O O Si O Si O Si O O O O Si O Si O O Si O O O O O O Si O O O O Si O O O Si Si Si O O Si O O Si O Si O O Si Si O O Si O Si Si O Si Si O O O O O O O O O O O Si O O Si Si O O Hf Hf O O O Hf Hf O O O O Hf Hf O Hf O Hf Hf O O O O O O O Hf Hf O O O O O O O O O Hf Hf O O O Hf Hf O O Hf O Hf O O O O Hf O Hf Hf O Hf Hf O O O O O Hf O Hf O O O V O O V O Zr O O Zr O O O V O O O V O V O O O O O V O O", "tags": "000011001110110101010000001100001000010110110011101011110100011001001010111221221112122122212111212211112111122112121222212221112221122212121221111111111111111111111111111", "positions_angstrom": [[2.664, 7.051, 7.557], [5.564, 3.476, 8.028], [6.219, 0.589, 7.058], [2.446, 10.055, 8.968], [4.196, 6.036, 13.733], [7.19, 10.348, 10.528], [6.163, 3.412, 6.528], [1.375, 8.033, 5.524], [8.527, 7.674, 14.251], [6.656, 6.752, 10.193], [2.516, 7.232, 17.25], [8.824, 4.387, 7.346], [4.968, 6.365, 12.316], [5.54, 2.514, 11.358], [7.292, 1.156, 8.171], [0.657, 5.891, 11.715], [5.41, 6.345, 6.034], [4.043, 7.05, 9.926], [6.736, 7.254, 5.725], [0.327, 10.309, 10.2], [0.376, 8.959, 7.776], [8.032, 5.595, 8.026], [9.531, 3.603, 8.586], [0.558, 3.048, 8.608], [3.46, 4.846, 8.607], [6.916, 9.828, 6.324], [5.121, 0.946, 11.697], [6.779, 2.462, 10.338], [0.179, 8.973, 6.177], [4.008, 6.889, 5.34], [3.392, 2.081, 8.629], [5.607, 4.732, 5.711], [1.118, 5.758, 13.282], [7.649, 8.38, 6.516], [3.836, 6.4, 8.484], [9.908, 4.815, 6.205], [5.872, 1.86, 6.061], [0.093, 1.328, 10.666], [5.21, 6.528, 7.633], [1.122, 7.888, 10.029], [0.079, 0.941, 13.711], [7.77, 8.082, 8.126], [5.28, 7.209, 10.97], [9.271, 6.726, 9.94], [9.162, 8.438, 5.878], [3.307, 0.58, 8.006], [7.886, 6.795, 9.112], [0.368, 1.447, 12.235], [0.167, 4.628, 14.007], [0.934, 4.253, 6.1], [2.697, 5.452, 13.391], [4.21, 3.451, 8.892], [7.607, 1.226, 9.758], [5.585, 9.568, 15.692], [1.063, 9.281, 9.205], [6.082, 10.12, 11.696], [0.987, 2.714, 5.478], [4.451, 3.377, 10.516], [1.383, 4.032, 7.629], [1.86, 5.415, 5.467], [4.829, 0.07, 7.754], [0.969, 2.604, 10.099], [9.095, 1.58, 10.194], [2.594, 0.757, 6.551], [7.766, 3.491, 6.546], [6.787, 9.855, 13.16], [0.278, 0.039, 5.671], [2.464, 6.873, 5.937], [5.28, 8.778, 11.345], [0.528, 1.597, 7.86], [10.484, 7.139, 10.914], [1.073, 1.298, 6.33], [5.647, 4.537, 18.613], [4.784, 3.476, 21.068], [8.856, 5.142, 20.493], [2.352, 8.785, 24.239], [0.881, 8.788, 22.845], [7.67, 3.386, 20.163], [8.852, 8.796, 22.638], [2.353, 1.784, 24.238], [8.793, 8.853, 20.519], [8.143, 10.102, 16.105], [4.689, 7.242, 21.022], [1.206, 0.037, 24.66], [7.242, 8.592, 19.181], [2.352, 5.282, 24.236], [10.269, 3.535, 23.123], [10.015, 3.567, 21.043], [7.606, 5.287, 24.223], [3.65, 7.034, 24.609], [5.015, 7.036, 23.133], [3.726, 1.82, 20.472], [3.649, 0.035, 24.614], [8.228, 4.228, 15.032], [3.048, 4.617, 17.011], [3.31, 5.71, 19.456], [8.852, 1.786, 22.641], [2.679, 2.781, 18.986], [0.884, 5.284, 22.84], [5.013, 0.036, 23.136], [7.087, 6.734, 18.315], [2.429, 0.302, 20.501], [4.914, 0.053, 20.946], [1.833, 8.543, 19.583], [3.598, 8.79, 22.653], [6.53, 1.421, 14.771], [9.745, 10.09, 13.775], [5.0, 1.646, 18.874], [0.955, 3.209, 15.97], [6.128, 8.787, 22.84], [5.016, 3.535, 23.133], [4.333, 3.181, 17.624], [0.8, 5.029, 18.437], [6.13, 1.784, 22.846], [10.146, 10.372, 20.945], [10.271, 7.036, 23.122], [6.208, 10.465, 19.298], [8.903, 7.039, 24.591], [6.46, 0.034, 24.658], [7.605, 8.787, 24.225], [8.856, 5.288, 22.638], [6.419, 3.543, 14.589], [1.205, 3.536, 24.66], [8.901, 0.039, 24.601], [3.602, 1.783, 22.652], [7.588, 0.043, 20.813], [8.816, 1.749, 20.501], [4.6, 9.219, 18.678], [7.607, 1.785, 24.229], [10.267, 0.039, 23.126], [3.65, 3.531, 24.609], [4.208, 8.132, 16.459], [5.074, 5.334, 20.414], [6.13, 5.287, 22.839], [6.461, 3.539, 24.654], [1.208, 7.033, 24.654], [1.361, 0.889, 17.438], [8.9, 3.537, 24.594], [3.587, 8.865, 20.4], [3.602, 5.282, 22.652], [0.768, 3.028, 17.969], [0.884, 1.787, 22.844], [6.462, 7.038, 24.652], [6.978, 6.112, 20.336], [2.352, 0.782, 16.0], [9.342, 3.173, 17.07], [3.616, 1.897, 16.171], [2.349, 5.759, 18.068], [8.422, 5.183, 18.461], [0.945, 10.303, 19.252], [6.02, 3.203, 12.707], [4.052, 7.342, 14.676], [7.528, 3.312, 18.054], [0.787, 7.175, 14.012], [9.668, 7.032, 20.859], [7.659, 1.338, 18.649], [9.192, 8.924, 16.895], [9.608, 2.066, 14.407], [6.098, 3.115, 16.595], [9.714, 9.283, 18.599], [9.898, 3.567, 15.2], [1.5, 0.869, 14.473], [6.829, 10.306, 14.873], [2.954, 9.771, 16.093], [5.527, 6.91, 17.226], [10.364, 1.736, 19.215], [5.052, 4.941, 14.564], [8.456, 7.418, 16.976], [9.908, 8.295, 13.788], [10.481, 8.804, 15.919], [9.864, 8.137, 12.03]]}, "structure_after_r2SCAN": {"cell_angstrom": [10.5, 10.5, 30.0], "elements": "O O Si O Si O Si O O O O Si O Si O O Si O O O O O O Si O O O O Si O O O Si Si Si O O Si O O Si O Si O O Si Si O O Si O Si Si O Si Si O O O O O O O O O O O Si O O Si Si O O Hf Hf O O O Hf Hf O O O O Hf Hf O Hf O Hf Hf O O O O O O O Hf Hf O O O O O O O O O Hf Hf O O O Hf Hf O O Hf O Hf O O O O Hf O Hf Hf O Hf Hf O O O O O Hf O Hf O O O V O O V O Zr O O Zr O O O V O O O V O V O O O O O V O O", "tags": "000011001110110101010000001100001000010110110011101011110100011001001010111221221112122122212111212211112111122112121222212221112221122212121221111111111111111111111111111", "positions_angstrom": [[2.664, 7.051, 7.557], [5.564, 3.476, 8.028], [6.219, 0.589, 7.058], [2.446, 10.055, 8.968], [4.115, 6.228, 13.7], [7.189, 10.413, 10.566], [6.163, 3.412, 6.528], [1.375, 8.033, 5.524], [8.481, 7.767, 14.237], [6.63, 6.787, 10.185], [2.265, 7.652, 17.153], [8.824, 4.387, 7.346], [4.925, 6.479, 12.301], [5.541, 2.592, 11.364], [7.292, 1.156, 8.171], [0.592, 5.974, 11.746], [5.41, 6.345, 6.034], [4.03, 7.106, 9.903], [6.736, 7.254, 5.725], [0.356, 10.346, 10.231], [0.376, 8.959, 7.776], [8.032, 5.595, 8.026], [9.531, 3.603, 8.586], [0.558, 3.048, 8.608], [3.46, 4.846, 8.607], [6.916, 9.828, 6.324], [5.113, 1.032, 11.713], [6.799, 2.508, 10.363], [0.179, 8.973, 6.177], [4.008, 6.889, 5.34], [3.392, 2.081, 8.629], [5.607, 4.732, 5.711], [1.058, 5.898, 13.307], [7.649, 8.38, 6.516], [3.836, 6.4, 8.484], [9.908, 4.815, 6.205], [5.872, 1.86, 6.061], [0.083, 1.365, 10.668], [5.21, 6.528, 7.633], [1.088, 7.92, 10.038], [-0.041, 1.108, 13.729], [7.77, 8.082, 8.126], [5.263, 7.289, 10.944], [9.234, 6.753, 9.963], [9.162, 8.438, 5.878], [3.307, 0.58, 8.006], [7.866, 6.797, 9.109], [0.259, 1.562, 12.241], [0.114, 4.768, 14.03], [0.934, 4.253, 6.1], [2.636, 5.597, 13.39], [4.21, 3.451, 8.892], [7.605, 1.264, 9.757], [5.467, 9.795, 15.701], [1.051, 9.309, 9.209], [6.063, 10.204, 11.712], [0.987, 2.714, 5.478], [4.446, 3.413, 10.507], [1.383, 4.032, 7.629], [1.86, 5.415, 5.467], [4.829, 0.07, 7.754], [0.984, 2.619, 10.096], [9.108, 1.595, 10.13], [2.594, 0.757, 6.551], [7.766, 3.491, 6.546], [6.73, 10.014, 13.206], [0.278, 0.039, 5.671], [2.464, 6.873, 5.937], [5.285, 8.856, 11.34], [0.528, 1.597, 7.86], [10.433, 7.21, 10.927], [1.073, 1.298, 6.33], [5.431, 4.948, 18.618], [4.476, 3.943, 21.096], [8.561, 5.594, 20.545], [2.018, 9.251, 24.277], [0.548, 9.254, 22.883], [7.407, 3.834, 20.195], [8.519, 9.262, 22.676], [2.02, 2.249, 24.276], [8.502, 9.3, 20.554], [8.06, 10.429, 16.041], [4.381, 7.674, 21.059], [0.873, 0.502, 24.697], [6.997, 9.036, 19.181], [2.019, 5.747, 24.274], [9.936, 4.0, 23.161], [9.734, 4.029, 21.07], [7.273, 5.753, 24.261], [3.317, 7.5, 24.647], [4.682, 7.502, 23.171], [3.456, 2.279, 20.486], [3.316, 0.5, 24.652], [8.116, 4.435, 14.901], [2.924, 5.063, 16.921], [3.082, 6.158, 19.379], [8.519, 2.252, 22.679], [2.466, 3.252, 18.963], [0.551, 5.75, 22.878], [4.68, 0.501, 23.174], [6.813, 7.176, 18.336], [2.159, 0.762, 20.521], [4.639, 0.535, 20.996], [1.596, 8.968, 19.601], [3.265, 9.255, 22.691], [6.343, 1.66, 14.789], [9.684, 10.219, 13.776], [4.756, 2.095, 18.908], [0.795, 3.359, 16.01], [5.795, 9.253, 22.878], [4.683, 4.001, 23.17], [4.152, 3.605, 17.606], [0.613, 5.424, 18.294], [5.797, 2.25, 22.884], [9.856, 10.81, 20.972], [9.938, 7.502, 23.16], [5.937, 10.918, 19.345], [8.57, 7.505, 24.629], [6.126, 0.5, 24.696], [7.272, 9.253, 24.262], [8.523, 5.754, 22.676], [6.298, 3.761, 14.572], [0.872, 4.002, 24.698], [8.568, 0.504, 24.639], [3.269, 2.248, 22.69], [7.309, 0.489, 20.852], [8.55, 2.192, 20.525], [4.379, 9.673, 18.78], [7.274, 2.25, 24.267], [9.934, 0.504, 23.164], [3.317, 3.997, 24.646], [3.976, 8.431, 16.313], [4.786, 5.784, 20.419], [5.797, 5.753, 22.876], [6.128, 4.005, 24.692], [0.875, 7.499, 24.692], [1.199, 1.23, 17.513], [8.567, 4.003, 24.632], [3.328, 9.323, 20.441], [3.269, 5.748, 22.69], [0.559, 3.401, 17.991], [0.551, 2.253, 22.882], [6.128, 7.504, 24.69], [6.683, 6.566, 20.347], [2.18, 1.164, 16.061], [9.144, 3.601, 17.05], [3.423, 2.304, 16.178], [2.151, 6.167, 17.964], [8.189, 5.637, 18.504], [0.688, 10.706, 19.303], [5.96, 3.363, 12.69], [3.929, 7.588, 14.566], [7.324, 3.758, 18.082], [0.73, 7.32, 14.033], [9.368, 7.489, 20.908], [7.433, 1.793, 18.691], [9.034, 9.228, 16.914], [9.479, 2.23, 14.421], [5.942, 3.469, 16.608], [9.488, 9.645, 18.615], [9.751, 3.76, 15.194], [1.368, 1.093, 14.516], [6.702, 10.556, 14.889], [2.871, 10.182, 16.171], [5.231, 7.307, 17.274], [10.118, 2.166, 19.246], [4.962, 5.178, 14.584], [8.16, 7.799, 16.952], [9.841, 8.424, 13.784], [10.328, 8.984, 15.972], [9.826, 8.237, 12.026]]}, "run_times": ["melt and quench of 2 cells with the learned potential PET-MAD, 64 runs (171 atoms): 2,370 to 6,006 s each on 4 vCPUs (AMD EPYC, Intel Xeon).", "r²SCAN relaxation, 128 runs (171 atoms): 114 to 1,258 s each on 16 vCPUs (AMD EPYC, Intel Xeon).", "HSE06 single point, 3 runs (171 atoms): 1,173 to 1,382 s each on 16 vCPUs (Intel Xeon)."]}